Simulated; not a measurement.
{"layers_of": "Me-amd", "formula": "C4H9N2", "series": "Only the coverage changes.", "abbreviations": {"Me-amd": "N,N'-dimethylacetamidinate, C4H9N2"}, "face": "NiSi(010)", "about": "Part of a network of reactions for the thermal atomic layer deposition of NiSi on itself. The slab was cut from the crystal at rev-vdW-DF2's lattice (a = 5.156, b = 3.364, c = 5.600 Å), and is 6.7 Å thick, with its lowest 40% of atoms held and Ni and Si outermost. In rev-vdW-DF2 its surface energy is 16% above that of the lowest face that was tried, (111), at chemical potentials midway between those of the film's equilibria with its two neighbouring solids. In rev-vdW-DF2's tests of this slab with Cl, CO and an adatom, a finer k-mesh than the energies' moved an energy of adsorption by up to 0.01 eV (0.9%), a wider cell (where the site was the same) by 0.05 eV (3.9%), and more held layers by 0.03 eV (2.3%), where the percentages are of those energies' mean size. Large adsorbates in the wide cell also shift the top atoms sideways, by up to 0.5 Å, which those tests don't cover. ", "method": "Plane-wave PAW DFT in our DFT code. rev-vdW-DF2 made the structures and vibrations, from starts that learned potentials proposed, and r²SCAN+rVV10, optB88-vdW and RPBE are single points on those structures. optB88-vdW is close kin to rev-vdW-DF2, so their agreement shows little. RPBE has no dispersion, so it binds large fragments too weakly, to the slab and to each other. A star marks what is adsorbed. Energies are electronic, with no zero-point energy unless they say so. PET-MAD ran with D3 dispersion. The slab is Ni40Si40, with its lowest 32 atoms held, in a cell of 1.16 nm² by 25 Å, with a dipole correction. Its k-mesh is 2×2 shifted for structures and 3×3 shifted for energies, which are extrapolated from a Gaussian smearing of 0.2 eV. Each energy had a search for lower electronic states. rev-vdW-DF2's also tested for a magnet, and the other methods have spin only where it found one. Each layer is the lowest that was found with every copy whole and touching the slab, and with no atom of the slab over about 1.8 Å from its site. It has to repeat with the cell, so an order that doesn't fit is missed. Copies may not come within bonding distance, of about 1.25 single bonds, except by metal, Si or B atoms, or as bare P. Nothing here tests a layer against breaking up, or against a compound of the film. The cell holds only a few copies, and some counts can't pack evenly in it. So where the binding jumps, and by how much, depends on the cell as well as on the ligand. ", "known_errors": ["Against 9 binding energies of H, O and small molecules on Ru, Rh and Ir, derived from measurements, the mean absolute error was 0.33 eV (29% of the mean size) in rev-vdW-DF2, 0.49 (43%) in r²SCAN+rVV10, 0.33 (29%) in optB88-vdW and 0.29 (25%) in RPBE. In rev-vdW-DF2, all of them were too strong. RPBE's error is mostly that of NH₃ and two alkanes, which it binds too weakly or not at all. In rev-vdW-DF2, 7 differences between them of over 0.2 eV (0.61 on average) were 25% off, and 100% had the right sign. So rev-vdW-DF2 missed our pass mark (0.2 eV and 25%, with differences under 50% off and 85% right in sign). Trends between faces are barely tested. No measured case had a halogen, a precursor or a large ligand, or was on Mo or a compound.", "Against the 7 densest layers seen in vacuum on Ru and Rh, the mean absolute error was 0.10 of a layer (17% of the mean size) in rev-vdW-DF2, 0.14 (23%) in r²SCAN+rVV10, 0.10 (17%) in optB88-vdW and 0.08 (14%) in RPBE. Ours end where one more molecule binds by under 30 kT, partly at assumed temperatures, and Cl's and Br's were 56% and 31% too dense in rev-vdW-DF2, though slow sticking may limit the measured ones. Against 2 measured falls of binding with coverage on Ru, the mean absolute error was 0.18 eV (41% of the mean size) in rev-vdW-DF2, 0.15 (34%) in r²SCAN+rVV10, 0.18 (40%) in optB88-vdW and 0.07 (16%) in RPBE. So rev-vdW-DF2 met our pass mark (20% in the layers, and 0.2 eV and 50% in the falls). No measured case was of a large ligand, or on Mo or a compound.", "For 42 random fragments and faces, a search twice as long from another seed differed by 0.010 eV a copy on average over 216 counts (4% of their mean change with coverage), and 0.24 at worst, where no atom of the slab had moved by over 0.8 Å. Where one had, it was 0.037 eV a copy on average over 69 counts (11% of their mean change with coverage), and 0.23 at worst.", "In 54 random cases with no spin in the narrower cells, VASP's r²SCAN+rVV10 gave the changes in a copy's mean energy with coverage within 0.011 eV of this program's on average (2.4% of their mean size), and 0.05 eV at worst."], "search": "At each count the learned potential PET-MAD began 48 to 96 relaxations, of ordered and random arrangements and of changes to the lowest. Another learned potential also ranked the lowest, with short anneals. DFT relaxed up to 4 of each count, and a lower one may exist.", "reaction": "4 CH4(g) + 2 NH3(g) → Me-amd* + 6.5 H2(g)", "how_to_read": "A further copy's energy is the mean for those added since the row before. Structures have z from the clean slab's highest atom, and leave out H. Distances between copies leave out H.", "clean_face_in_rev-vdW-DF2": {"sides_Å": [[11.2, 0.0], [-5.6, 10.31]], "repeats_of_its_smallest_cell": 4, "work_function_eV": 5.01, "highest_atoms_Å": "Si 0.46 4.22 -1.63; Si 6.07 4.22 -1.63; Si 0.46 9.38 -1.63; Si 6.07 9.37 -1.63; Si 2.33 1.64 -1.63; Si 7.93 1.64 -1.63; Si 2.33 6.80 -1.62; Si -3.27 6.80 -1.63; Ni 4.52 2.54 -1.64; Ni -1.08 2.54 -1.64; Ni 4.52 7.70 -1.64; Ni -1.08 7.70 -1.64; Ni 3.88 5.13 -1.64; Ni -1.72 5.12 -1.64; Ni 3.88 10.28 -1.64; Ni -1.72 10.28 -1.65; Si 5.20 0.91 -0.01; Si -0.39 0.91 -0.01; Si 5.21 6.07 -0.01; Si -0.39 6.07 -0.01; Si 3.19 3.49 0.00; Si 8.79 3.49 0.00; Si 3.19 8.65 0.00; Si -2.41 8.65 0.00; Ni 1.06 2.65 -0.09; Ni 6.66 2.65 -0.09; Ni 1.06 7.81 -0.09; Ni 6.66 7.81 -0.09; Ni 1.74 0.07 -0.09; Ni 7.34 0.07 -0.09; Ni 1.74 5.23 -0.09; Ni 7.34 5.23 -0.09"}, "layers": [{"copies": 1, "per_nm²": 0.9, "each_further_copy_eV": {"rev-vdW-DF2": 2.19, "r²SCAN+rVV10": 2.44, "optB88-vdW": 2.08, "RPBE": 4.25, "range": "2.17 eV, 79% of their mean size (0.36 eV without RPBE)", "signs": "agree"}, "in_rev-vdW-DF2": {"copies_by_their_bonds": {"N to 1 Si (×2)": 1}, "bonds_to_the_slab_Å": {"N–Si": "1.85 to 1.86"}, "mean_bader_charge_e": -0.88, "work_function_eV": 3.56, "largest_move_of_a_slab_atom_Å": 0.16, "structure_Å": "C -0.44 12.11 2.65; N -0.88 10.98 1.81; C -1.40 9.91 2.42; C -1.50 9.92 3.93; N -1.82 8.82 1.75; C -2.18 7.62 2.52"}}, {"copies": 2, "per_nm²": 1.7, "each_further_copy_eV": {"rev-vdW-DF2": 2.46, "r²SCAN+rVV10": 2.75, "optB88-vdW": 2.33, "RPBE": 4.59, "range": "2.26 eV, 75% of their mean size (0.42 eV without RPBE)", "signs": "agree"}, "mean_of_all_copies_eV": {"rev-vdW-DF2": 2.33, "r²SCAN+rVV10": 2.6, "optB88-vdW": 2.21, "RPBE": 4.42}, "in_rev-vdW-DF2": {"copies_by_their_bonds": {"N to 1 Si (×2)": 2}, "bonds_to_the_slab_Å": {"N–Si": "1.86"}, "to_the_nearest_other_copy_Å": "5.11", "mean_bader_charge_e": -0.94, "work_function_eV": 2.64, "largest_move_of_a_slab_atom_Å": 0.18, "structure_Å": "C -0.47 12.11 2.66; N -0.92 11.00 1.81; C -1.45 9.92 2.41; C -1.61 9.95 3.91; N -1.83 8.82 1.74; C -2.20 7.63 2.51; C 5.13 12.11 2.66; N 4.68 11.00 1.81; C 4.16 9.92 2.41; C 4.01 9.94 3.91; N 3.77 8.82 1.74; C 3.41 7.62 2.51"}}, {"copies": 3, "per_nm²": 2.6, "each_further_copy_eV": {"rev-vdW-DF2": 2.75, "r²SCAN+rVV10": 3.05, "optB88-vdW": 2.57, "RPBE": 5.42, "range": "2.85 eV, 83% of their mean size (0.48 eV without RPBE)", "signs": "agree"}, "mean_of_all_copies_eV": {"rev-vdW-DF2": 2.47, "r²SCAN+rVV10": 2.75, "optB88-vdW": 2.33, "RPBE": 4.75}, "in_rev-vdW-DF2": {"copies_by_their_bonds": {"N to 1 Si (×2)": 2, "C to 1 Si; N to 1 Ni and 1 Si; N to 1 Si": 1}, "bonds_to_the_slab_Å": {"C–Si": "1.96", "N–Ni": "2.11", "N–Si": "1.81 to 1.88"}, "to_the_nearest_other_copy_Å": "3.44 to 3.49", "mean_bader_charge_e": -1.31, "work_function_eV": 2.42, "largest_move_of_a_slab_atom_Å": 0.26, "structure_Å": "C 0.27 7.12 2.71; N -0.34 7.57 1.44; C -1.35 8.72 1.55; C -2.28 8.50 2.75; N -0.77 10.08 1.58; C 0.05 10.45 2.74; C 8.70 4.40 2.60; N 9.21 3.29 1.79; C 9.78 2.25 2.41; C 9.87 2.29 3.92; N 10.23 1.17 1.76; C 10.65 0.01 2.55; C 3.11 2.58 2.57; N 3.66 3.70 1.79; C 4.11 4.78 2.44; C 3.90 4.86 3.93; N 4.74 5.79 1.83; C 5.32 6.84 2.67"}}, {"copies": 4, "per_nm²": 3.5, "each_further_copy_eV": {"rev-vdW-DF2": 3.94, "r²SCAN+rVV10": 4.22, "optB88-vdW": 3.74, "RPBE": 6.91, "range": "3.17 eV, 67% of their mean size (0.48 eV without RPBE)", "signs": "agree"}, "mean_of_all_copies_eV": {"rev-vdW-DF2": 2.84, "r²SCAN+rVV10": 3.12, "optB88-vdW": 2.68, "RPBE": 5.29}, "in_rev-vdW-DF2": {"copies_by_their_bonds": {"N to 1 Si (×2)": 4}, "bonds_to_the_slab_Å": {"N–Si": "1.88 to 1.91"}, "to_the_nearest_other_copy_Å": "3.03 to 3.06", "mean_bader_charge_e": -0.98, "work_function_eV": 1.74, "largest_move_of_a_slab_atom_Å": 0.28, "structure_Å": "C -2.98 9.19 2.61; N -2.12 8.33 1.82; C -1.40 7.41 2.48; C -1.54 7.35 3.98; N -0.59 6.54 1.86; C 0.46 5.94 2.68; C 2.77 9.14 2.69; N 3.55 8.23 1.85; C 4.09 7.17 2.47; C 4.01 7.12 3.98; N 4.70 6.18 1.80; C 5.35 5.12 2.58; C 2.21 3.40 2.67; N 3.28 2.84 1.85; C 4.10 1.99 2.48; C 4.22 2.05 3.99; N 4.84 1.09 1.83; C 5.67 0.21 2.63; C 8.49 4.28 2.63; N 9.23 3.31 1.83; C 9.85 2.32 2.48; C 9.93 2.36 3.99; N 10.38 1.26 1.85; C 11.12 0.30 2.68"}}, {"copies": 5, "per_nm²": 4.3, "each_further_copy_eV": {"rev-vdW-DF2": 7.06, "r²SCAN+rVV10": 7.52, "optB88-vdW": 6.82, "RPBE": 10.56, "range": "3.74 eV, 47% of their mean size (0.70 eV without RPBE)", "signs": "agree"}, "mean_of_all_copies_eV": {"rev-vdW-DF2": 3.68, "r²SCAN+rVV10": 4.0, "optB88-vdW": 3.51, "RPBE": 6.35}, "in_rev-vdW-DF2": {"copies_by_their_bonds": {"N to 1 Si (×2)": 4, "N to 1 Ni": 1}, "bonds_to_the_slab_Å": {"N–Ni": "2.20", "N–Si": "1.87 to 1.90"}, "to_the_nearest_other_copy_Å": "2.76 to 2.90", "mean_bader_charge_e": -0.9, "work_function_eV": 2.28, "largest_move_of_a_slab_atom_Å": 0.47, "structure_Å": "C -4.24 7.71 4.91; N -4.26 8.39 3.63; C -4.17 9.71 3.66; C -4.17 10.40 5.03; N -4.07 10.47 2.54; C -3.93 11.88 2.82; C 2.98 4.32 2.56; N 3.79 3.42 1.75; C 4.64 2.62 2.39; C 4.81 2.70 3.90; N 5.40 1.70 1.76; C 6.57 1.24 2.49; C -1.41 9.46 2.72; N -1.58 8.27 1.89; C -1.10 7.16 2.47; C -0.97 7.15 3.97; N -0.70 6.09 1.77; C 0.07 5.08 2.50; C 1.80 8.24 2.40; N 3.03 7.89 1.69; C 3.92 7.18 2.40; C 3.80 7.23 3.90; N 4.82 6.42 1.78; C 5.82 5.71 2.56; C 8.37 4.39 2.54; N 9.10 3.37 1.80; C 9.48 2.27 2.46; C 9.34 2.21 3.96; N 9.97 1.20 1.82; C 9.99 -0.02 2.60"}}], "denser_layers": "The search stopped once further copies bound over 3.5 eV more weakly than a lone one on PET-MAD. Beyond 4 in the cell further copies bind over 3.5 eV more weakly than a lone one in rev-vdW-DF2, so those rows are forced packings. A real layer may saturate well before that.", "lower_structures": ["In rev-vdW-DF2, with 5 in the cell, a start in which a copy rose out of contact with the slab ended 1.88 eV a cell lower, so that layer is at best metastable."], "whether_the_methods_agree_on_further_copies": {"margin_eV": 0.05, "on_each_member's_sign": {"agree": 5, "disagree": 0}, "on_each_pair's_order": {"agree": 10, "disagree": 0}}, "run_times": ["a search for a fragment's layers with the learned potential PET-MAD (155 atoms): 1,692 s on 16 vCPUs (AMD EPYC).", "anneals by molecular dynamics, and relaxations with a learned potential, and not DFT, 5 runs (95 to 155 atoms): 41 to 128 s each on one shared H100.", "relaxations with a learned potential, and not DFT, 5 runs (95 to 155 atoms): 2 to 4 s each on one shared H100.", "rev-vdW-DF2 relaxation of a slab in our DFT code, 20 runs (80 to 155 atoms): 40 to 832 s each on 16 vCPUs (AMD EPYC, Intel Xeon).", "rev-vdW-DF2 single point on a slab in our DFT code, with a search for lower electronic states, 7 runs (80 to 155 atoms): 38 to 581 s each on 16 vCPUs (AMD EPYC, Intel Xeon).", "r²SCAN+rVV10 single point on a slab in our DFT code, with a search for lower electronic states, 6 runs (80 to 155 atoms): 220 to 477 s each on 16 vCPUs (AMD EPYC, Intel Xeon).", "optB88-vdW single point on a slab in our DFT code, with a search for lower electronic states, 6 runs (80 to 155 atoms): 35 to 209 s each on 16 vCPUs (AMD EPYC, Intel Xeon).", "RPBE single point on a slab in our DFT code, with a search for lower electronic states, 6 runs (80 to 155 atoms): 28 to 174 s each on 16 vCPUs (AMD EPYC, Intel Xeon)."]}